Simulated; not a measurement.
{"formula": "KPaUO6", "space_group": "Imma", "property": "refractive index and optical absorption", "method": {"name": "r²SCAN with spin–orbit coupling, by independent particles, with the shift that would give HSE06's gap without the coupling, and without excitons, local fields or phonons", "program": "dft", "known_error": "In our tests it missed 15 measured gaps of compounds of Tl, Pb or Bi by 0.4 eV on average, mostly too low, and eight refractive indices were 4% too high."}, "notes": ["Each transition is smeared by 0.1 eV, which limits how well an onset is placed.", "The remaining notes are on the crystal's structure and ground state.", "Few compounds of Pa have been made, so a missing competing phase is likelier than usual.", "Where empty 5f levels set the gap, that in r²SCAN can be far narrower than a hybrid functional's, and we haven't tested it against measurement.", "With spin–orbit coupling a gap in r²SCAN is usually too narrow, so it needn't be nearer the real one than the gap without."], "structure": {"cell": {"a": 7.905, "b": 7.996, "c": 11.337}, "sites": [["K", "4e", 0, 0.25, 0.5702], ["Pa", "4c", 0.25, 0.25, 0.25], ["U", "4a", 0, 0, 0], ["O", "4e", 0, 0.25, 0.323], ["O", "4e", 0, 0.25, 0.9423], ["O", "16j", 0.1872, 0.0572, 0.1205]], "relaxed_in": "r²SCAN", "starting_structure": "a calculated one from the Alexandria database"}, "values": {"refractive_index_at_long_wavelengths": 1.88, "electronic_permittivity": 3.53, "refractive_index_at_589_nm": 1.93, "refractive_index_at_589_nm_by_polarisation": {"along a": 1.92, "along b": 1.94, "along c": 1.93}, "birefringence_at_long_wavelengths": 0.005, "birefringence_at_589_nm": 0.013, "abbe_number": 23, "onset_of_direct_absorption_at_1_per_μm_eV": 3.63, "onset_above_band_gap_eV": 0.16, "onset_of_direct_absorption_at_10_per_μm_eV": 4.49, "direct_absorption_at_589_nm_per_μm": 0, "efficiency_of_an_ideal_solar_cell_0.5_μm_thick_by_direct_absorption_percent": 0.7}, "ground_state": {"method": "r²SCAN", "program": "dft", "energy_above_hull_meV_per_atom": 99, "magnetic_order": "none"}, "notes_on_the_results": {"notes": ["Every transition is moved up by 1.61 eV, which without the coupling would make the least direct gap 3.88 eV, as in HSE06. The coupling narrows r²SCAN's least direct gap by 0.30 eV, to 1.97 eV, which the shift makes 3.58 eV. It narrows r²SCAN's band gap by 0.31 eV, and the same change turns the 3.79 eV in HSE06 into 3.47 eV.", "Some polarisation reaches 1 per μm at 3.59 eV, and at 3.72 eV all of them do, a spread of 0.13 eV. By axis, it is first reached at 3.72 eV along a, 3.59 eV along b and 3.66 eV along c.", "Up to 11 eV, the mean ε₂, smoothed by 0.1 eV, has a peak of 3.7 at 8.5 eV.", "Without the coupling, by the same functional and shift, absorption would reach 1 per μm at 4.37 eV, which is 0.58 eV above its band gap of 3.79 eV; the index at 589 nm would be 1.94; the Abbe number would be 23.7; a film's efficiency would be 0.0%.", "With an empty 5f shell, the real absorption can begin far under HSE06's gap. UO₃'s begins about 1 eV under it (Wei et al., Chem. Sci. 16, 6744, 2025), and uranyl salts absorb from 2.5 eV (Skrodzki et al., Sci. Rep. 8, 11629, 2018), though our HSE06 gives UO₂F₂ a gap of 5.0 eV. r²SCAN misplaces the f levels of Pa and uranium, so the transitions from or to them are unreliable."]}, "run_times": {"this_property": ["r²SCAN single point (18 atoms, 3×3×3 k-mesh): 18 s on 4 vCPUs (Intel Xeon).", "HSE06 single point with band energies (18 atoms, 3×3×3 k-mesh, bands at 7 k-points): 2.8 min on 16 vCPUs (Intel Xeon).", "r²SCAN+SOC single point with band energies (18 atoms, 3×3×3 k-mesh, with a search for the band edges over many further k-points): 27 s on 16 vCPUs (Intel Xeon).", "r²SCAN+SOC single point with independent-particle optics (18 atoms, 4×4×4 k-mesh, 12×12×12 k-mesh for the optics, 236 empty bands): 69 min on 32 vCPUs (Intel Xeon).", "r²SCAN single point with independent-particle optics (18 atoms, 4×4×4 k-mesh, 12×12×12 k-mesh for the optics, 190 bands): 2.4 min on 16 vCPUs (Intel Xeon).", "r²SCAN single point with independent-particle optics (18 atoms, 48 k-points, 190 bands, k·p interpolation between the k-points): 2.5 min on 4 vCPUs (Intel Xeon).", "Together these used 39 vCPU-hours."]}}